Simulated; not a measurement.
{"fragment": "Al(CH3CH(CH2)CH3)(CH3)", "formula": "AlC5H12", "abbreviations": {"CH3CH(CH2)CH3": "isobutyl, C4H9"}, "face": "D0₂₃-ZrAl₃(110)", "about": "Part of a network of reactions for the thermal atomic layer deposition of ZrAl3 on itself. The slab was cut from the crystal at rev-vdW-DF2's lattice (a = 4.007, c = 17.296 Å), and is 8.6 Å thick, with its lowest 57% of atoms held and Al outermost. In rev-vdW-DF2 it had the lowest surface energy of 26 endings of 5 low-index faces that aren't polar, each in its smallest cell, at chemical potentials midway between those of the film's equilibria with its two neighbouring solids. In rev-vdW-DF2's tests of this slab with Cl, CO and an adatom, a finer k-mesh than the energies' moved an energy of adsorption by up to 0.03 eV (1.9%), a wider cell (where the site was the same) by 0.01 eV (0.7%), and more held layers by 0.05 eV (3.6%), where the percentages are of those energies' mean size. The film is taken to be this form of the crystal, though it may grow in another, or be amorphous.", "method": "Plane-wave PAW DFT. rev-vdW-DF2 made the structures and vibrations, from starts that learned potentials proposed, and r²SCAN+rVV10, optB88-vdW and RPBE are single points on those structures. optB88-vdW is close kin to rev-vdW-DF2, so their agreement shows little, and RPBE has no dispersion, so it binds large fragments too weakly. A star marks what is adsorbed. Each fragment is alone in its cell on a clean face, where a film that grows is crowded and rough. Energies are electronic, with no zero-point energy unless they say so. The slab is Al66Zr18, with its lowest 48 atoms held, in a cell of 1.47 nm² by 27.5 Å, with a dipole correction. Its k-mesh is 2×2 shifted for structures and 3×3 shifted for energies, which are extrapolated from a Gaussian smearing of 0.2 eV. Each energy had a search for lower electronic states. rev-vdW-DF2's also tested for a magnet, and the other methods have spin only where it found one. Free molecules and solids were relaxed in rev-vdW-DF2 too, in cells and meshes of their own, and each method has one cutoff for them and the slab. Atoms count as bonded within 1.22 times the sum of their covalent radii plus 0.1 Å, and hollows of different stacking aren't told apart. Wavenumbers are with the slab held still, so by the reduced mass the stretch of a bond to one of its atoms is too low, by up to about half where that atom is much the lighter.", "search": "The learned potential PET-MAD relaxed 112 starts, which were made by docking it at random sites. It then tried 96 changes to the lowest. Another learned potential relaxed 144 more starts. DFT relaxed 5 of the proposed structures.", "known_errors": ["Against 9 binding energies of H, O and small molecules on Ru, Rh and Ir, derived from measurements, the mean absolute error was 0.33 eV (29% of the mean size) in rev-vdW-DF2, 0.49 (43%) in r²SCAN+rVV10, 0.33 (29%) in optB88-vdW and 0.29 (25%) in RPBE. In rev-vdW-DF2, all of them were too strong. RPBE's error is mostly that of NH₃ and two alkanes, which it binds too weakly or not at all. In rev-vdW-DF2, 7 differences between them of over 0.2 eV (0.61 on average) were 25% off, and 100% had the right sign. So rev-vdW-DF2 missed our pass mark (0.2 eV and 25%, with differences under 50% off and 85% right in sign). Trends between faces are barely tested. No measured case had a halogen, a precursor or a large ligand, or was on Mo or a compound.", "In all 26 whole reactions that were checked against tabulated enthalpies (of metal halides, carbonyls and RuO₄), all four methods put the way from the gaseous precursor to the film too far uphill, by a mean 1.6 to 1.9 eV a molecule (47% to 57% of the mean size). Their spread doesn't show this error, and how it's shared among the steps is unknown.", "A random 75 early fragments were searched again, about three times as hard and from another seed. In rev-vdW-DF2 that found a state over 0.1 eV lower (3% of a mean formation energy) in 6 of them, by at most 0.8 eV. The larger ones among them had had about 50 to 65 starts on PET-MAD, where later ones have 112."], "first_starts_that_became_something_else_on_PET-MAD": {"Al(CH3)* + CH3CH(CH2)CH3*": 4}, "formation_energy_eV": {"reaction": "Al(solid) + 5 CH4(g) → Al(CH3CH(CH2)CH3)(CH3)* + 4 H2(g)", "rev-vdW-DF2": 2.3, "r²SCAN+rVV10": 2.61, "optB88-vdW": 2.18, "RPBE": 3.73, "range": "1.55 eV, 57% of their mean size (0.43 eV without RPBE)", "signs": "agree"}, "in_rev-vdW-DF2": {"bonded": "Al to 3 Al and 1 Zr; C to 1 Al", "bonds_to_the_slab_Å": {"Al1–Al(s)": [2.66, 2.94, 3.02], "Al1–Zr(s)": [2.8], "C15–Al(s)": [2.22]}, "own_bonds_Å": {"Al1–C2": 1.99, "C2–C5": 1.54, "C5–C7": 1.53, "C5–C11": 1.53, "Al1–C15": 2.2}, "bader_charge_e": -0.52, "bader_charges_e": {"Al1": 1.07, "C2": -0.67, "C5": 0.08, "C7": 0.02, "C11": 0.02, "C15": -0.91}, "work_function_eV": {"clean": 4.21, "with_it": 4.05}, "d_band_centre_of_the_bonded_atoms_when_clean_eV": 1.24, "largest_move_of_a_slab_atom_Å": 0.21, "wavenumbers_cm-1": "27 43 68 82 99 122 150 167 182 196 244 257 277 349 370 379 416 520 611 616 658 796 892 922 936 988 1039 1138 1151 1177 1191 1302 1303 1344 1363 1379 1383 1389 1423 1435 1446 1447 2839 2881 2899 2901 2922 2928 2953 2960 2986 2991 2992 2993", "poses_and_their_eV_above_it_on_the_structures_mesh": [["Al to 3 Al and 1 Zr; C to 1 Al", 0.0], ["Al to 2 Al and 1 Zr", 0.05]], "structure_Å": "Al1 0.00 0.00 1.26; C2 -0.29 -1.07 2.92; H3 -0.08 -0.48 3.83; H4 0.47 -1.87 2.91; C5 -1.69 -1.71 3.03; H6 -1.95 -2.17 2.05; C7 -2.76 -0.66 3.34; H8 -2.56 -0.18 4.32; H9 -2.80 0.14 2.58; H10 -3.77 -1.11 3.39; C11 -1.72 -2.83 4.07; H12 -1.47 -2.44 5.07; H13 -2.71 -3.31 4.12; H14 -0.99 -3.62 3.82; C15 -0.17 2.04 2.07; H16 -0.94 1.69 2.79; H17 -0.37 3.12 1.96; H18 0.82 2.00 2.57; Zr(s) 0.16 -0.44 -1.50; Al(s) 2.63 -0.85 0.05; Al(s) -2.47 0.10 -0.34; Al(s) -0.40 2.23 -0.12"}, "doubts": ["Some of these results are doubtful; see the notes after them."], "notes_on_the_results": {"doubts": ["In DFT 3 of its 5 starts didn't stay whole, and the lowest of those became Al(CH3CH(CH2)CH3)* + CH3*, so this minimum may be a high and short-lived one, whose energy is no guide to how strongly the face binds it."]}, "run_times": ["a search for a fragment's poses with the learned potential PET-MAD (102 atoms): 1,242 s on 16 vCPUs (Intel Xeon).", "relaxations with a learned potential, and not DFT (102 atoms): 31 s on one shared H100.", "rev-vdW-DF2 relaxation of a slab, 6 runs (84 to 102 atoms): 34 to 500 s each on 16 vCPUs (AMD EPYC, Intel Xeon).", "rev-vdW-DF2 single point on a slab, with a search for lower electronic states, 4 runs (84 to 102 atoms): 20 to 343 s each on 16 vCPUs (AMD EPYC).", "r²SCAN+rVV10 single point on a slab, with a search for lower electronic states, 2 runs (84 to 102 atoms): 109 to 112 s each on 16 vCPUs (AMD EPYC).", "optB88-vdW single point on a slab, with a search for lower electronic states, 2 runs (84 to 102 atoms): 52 to 71 s each on 16 vCPUs (AMD EPYC).", "RPBE single point on a slab, with a search for lower electronic states, 2 runs (84 to 102 atoms): 30 to 46 s each on 16 vCPUs (AMD EPYC).", "rev-vdW-DF2 force constants of an adsorbate by finite differences in the DFT code, 3 runs (102 atoms): 532 to 567 s each on 16 vCPUs (AMD EPYC)."]}